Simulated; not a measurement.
{"formula": "CaLa2Au8", "space_group": "C2/m", "property": "Bader charges", "method": {"name": "r²SCAN, with Bader's analysis of the density", "program": "our DFT code", "known_error": "In our tests on over 100 crystals, our DFT code's and VASP's mean charges of an element differed by 0.01 e in the median, and by about 0.3 e at most, in perchlorates, where our DFT code's match a calculation with all the electrons."}, "notes": ["Sites are numbered by element in the order of the structure's list, and are given only where an element's atoms differ by 0.05 e or more.", "A Bader charge is not an oxidation state: in a salt it's usually smaller, and in an alloy it also counts how the atoms share the space.", "Our own script averages the atoms' charges, and gives any maximum of the density on a bond between two like atoms of a non-metal or metalloid to those atoms.", "Electrons between the atoms, as in an electride, count as an atom's unless the density has a maximum there.", "The values leave out spin–orbit coupling."], "values": {"mean_charges_e": {"Ca": 1.52, "La": 1.7, "Au": -0.62}, "charges_of_unlike_sites_e": {"Au1": -0.79, "Au2": -0.55, "Au3": -0.56}, "mean_basin_volumes_Å3": {"Ca": 14.8, "La": 19.7, "Au": 24.4}}, "structure": {"cell": {"a": 7.948, "b": 15.456, "c": 5.257, "beta": 129.49}, "sites": [["Ca", "2a", 0, 0, 0], ["La", "4h", 0, 0.3156, 0.5], ["Au", "4g", 0, 0.1989, 0], ["Au", "4i", 0.4944, 0, 0.745], ["Au", "8j", 0.225, 0.1292, 0.7392]], "relaxed_in": "r²SCAN", "starting_structure": "a calculated one from the Alexandria database"}, "ground_state": {"method": "r²SCAN", "program": "our DFT code", "energy_above_hull_meV_per_atom": 33, "magnetic_order": "none"}, "run_times": {"this_property": ["Our DFT code, r²SCAN single point with Bader charges (11 atoms, 336 k-points): 22 s on 16 vCPUs (AMD EPYC)."]}}